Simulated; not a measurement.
{"formula": "CaLa3Bi2", "space_group": "P-4m2", "property": "electric field gradients and quadrupole couplings", "method": {"name": "r²SCAN+rVV10", "program": "dft", "known_error": "In our tests on 74 crystals, none a known magnet or with a U, 83 quadrupole couplings lay typically 10% from the measured ones, but small ones can be far off, and in four salts with nearly degenerate d orbitals Fe's Mössbauer splittings were mostly 1.6 to 3 times too large."}, "notes": ["The gradients are for atoms at rest. Vzz is the tensor's principal value of largest size. A coupling is the size of eQVzz/h, for the isotope's tabulated quadrupole moment Q (Stone, IAEA, INDC(NDS)-0833, 2021, and for Bi arXiv:2503.19488). A site's number counts its element's sites in the structure's order. The gradients are calculated with harder PAW data than usual, which can change the gradients at elements other than Bi by about a tenth.", "Spin–orbit coupling is left out, which can move the gradients at and beside Bi. In our tests it moved some heavy elements' by next to nothing, and Bi's in Bi₂Se₃ by over half.", "The gradients are those of the magnetic state, whose order, uneven filling of the orbitals or slight distortion can give a site a gradient or an asymmetry that the structure's symmetry forbids. Where it makes a site's atoms differ, the largest is given. An NQR line leaves out the hyperfine field of that order, which would split it."], "caution": "Some of these results are doubtful; see the notes after them.", "structure": {"cell": {"a": 4.722, "c": 9.175}, "sites": [["Ca", "1a", 0, 0, 0], ["La", "1b", 0.5, 0.5, 0], ["La", "2g", 0, 0.5, 0.3556], ["Bi", "2g", 0, 0.5, 0.7242]], "relaxed_in": "r²SCAN+rVV10", "starting_structure": "a calculated one from the Alexandria database"}, "values": {"sites": {"Ca": {"Vzz_1e21_V_per_m2": -2.22, "asymmetry": 0.0, "isotope": "43Ca", "quadrupole_coupling_size_MHz": 2.19, "highest_NQR_line_MHz": 0.47}, "La1": {"Vzz_1e21_V_per_m2": -12.9, "asymmetry": 0.0, "isotope": "139La", "quadrupole_coupling_size_MHz": 64.4, "highest_NQR_line_MHz": 13.8}, "La2": {"Vzz_1e21_V_per_m2": -2.91, "asymmetry": 0.83, "isotope": "139La", "quadrupole_coupling_size_MHz": 14.5, "highest_NQR_line_MHz": 2.88}, "Bi": {"Vzz_1e21_V_per_m2": -5.58, "asymmetry": 0.76, "Vzz_axis": "at right angles to c", "isotope": "209Bi", "quadrupole_coupling_size_MHz": 56.9, "highest_NQR_line_MHz": 9.02}}}, "ground_state": {"method": "r²SCAN+rVV10", "program": "dft", "energy_above_hull_meV_per_atom": 83, "magnetic_order": "antiferromagnetic"}, "notes_on_the_results": {"notes": ["By Löwdin's projections, Bi's p orbital along the axis of Vzz holds 1.27 electrons, and the two across it 1.28 each on average. These counts move charge from anions to cations, so they compare only between sites with like neighbours, and to about 0.03 electron. In our tests an imbalance of under 0.2 electron followed the gradient poorly.", "At Ca, La1 and La2, a coarser mesh of k-points may change the gradient by up to a quarter, or by 0.04 × 10²¹ V/m² where it is small.", "Where the asymmetry is near 1, Vzz's sign and axis say little.", "The remaining notes are on the crystal's structure and ground state.", "Only some starts reach its moments, and DFT often gives such a metal moments that the real one lacks, so this one's may not be real."]}, "run_times": {"this_property": ["r²SCAN+rVV10 single point with electric field gradients, 2 runs (12 atoms, spin-polarised, 800 eV cutoff): 1.9 min (256 k-points) and 2.0 min (484 k-points) on 16 vCPUs (AMD EPYC).", "r²SCAN+rVV10 single point (12 atoms, 256 k-points, spin-polarised): 61 s on 16 vCPUs (AMD EPYC).", "Together these used 78 vCPU-minutes."]}}